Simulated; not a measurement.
{"formula": "Sc5Ru6Sn", "space_group": "Cmmm", "property": "optical response and colour of a metal", "method": {"name": "r²SCAN", "program": "dft", "known_error": "In our tests on 21 metals, its reflectance near 633 nm missed the measured one by 4 percentage points in the median, but by 19 to 28 in copper, TiN and AuAl₂, and in an earlier test by 38 in VN."}, "notes": ["The spectrum is that of independent particles, without local fields or spin–orbit coupling. The free electrons' damping isn't calculated, but taken as 0.1 eV. The transitions between bands are smeared by 0.1 eV, and their lifetimes, which would smooth peaks and dips, are left out.", "A reflectance is a flat surface's at normal incidence, and the colour is that of its mirror reflection in daylight. They and ε are means over polarisations. The film is free-standing and has that mean ε, and the sunlight is AM1.5G. The sphere is far smaller than the wavelength, and a value for a range is a mean over photon energy. The dip is the lowest clear local minimum from 390 to 750 nm, and its place is only rough.", "The lowest plasmon is taken as the first energy at which ε₁ rises through zero with an ε₂ under 2, or under 5 if that zero is sharp. The strongest peak of energy loss can lie far higher. Over 8 eV ε₁ often grazes zero, so the plasmon can be many eV wide, and another zero could have counted. Its energy hasn't been tested against measurement."], "structure": {"cell": {"a": 4.517, "b": 13.522, "c": 6.394}, "sites": [["Sc", "2a", 0, 0, 0], ["Sc", "4i", 0, 0.3345, 0], ["Sc", "4j", 0, 0.3346, 0.5], ["Ru", "4l", 0, 0.5, 0.249], ["Ru", "8n", 0, 0.1663, 0.2495], ["Sn", "2d", 0, 0, 0.5]], "relaxed_in": "r²SCAN", "starting_structure": "a calculated one from the Alexandria database"}, "values": {"unscreened_plasma_energy_of_free_electrons_eV": 4.89, "least_unscreened_plasma_energy_over_polarisations_eV": 4.66, "polarisation_of_plasmon_and_onset": "along c", "lowest_plasmon_eV": 12.24, "interband_onset_eV": null, "reflectance_percent": {"450 nm": 43, "550 nm": 41, "633 nm": 36, "650 nm": 35}, "permittivity_at_633_nm": {"ε1": 6.4, "ε2": 10}, "dip_in_reflectance": {"wavelength_nm": 680, "reflectance_percent": 33}, "interband_ε2": {"0.5 eV": 90, "0.75 eV": 38, "1 eV": 16, "1.25 eV": 9.1, "1.5 eV": 7.7, "2 eV": 10, "3 eV": 15, "5 eV": 14}, "colour_CIELAB": {"L*": 70, "a*": -3, "b*": -3, "C*": 4}, "sunlight_absorbed_by_an_opaque_piece_percent": 43, "daylight_through_a_10_nm_film_percent": 33, "width_of_hyperbolic_range_eV": 0.0, "absorption_of_a_small_sphere_in_water_um2_per_um3": {"400 to 700 nm": 13, "700 to 1350 nm": 10}, "mean_interband_ε2_from_800_to_2500_nm": 26}, "ground_state": {"method": "r²SCAN", "program": "dft", "energy_above_hull_meV_per_atom": 8, "magnetic_order": "none"}, "notes_on_the_results": {"notes": ["The free electrons' plasma energy is 4.89 eV (4.7 along a, 4.7 along b and 5.2 along c). The plasmon is given for light polarised along c, where the crystal conducts best. That polarisation's ε₁ first rises through zero at 1.67 eV, but with an ε₂ of 6.7 that is too damped to count as a plasmon. The lowest zero that is sharp, or has little loss, is the plasmon at 12.24 eV.", "Up to 8 eV, the mean ε₂ of the transitions between bands has a local peak of 19 at 4.4 eV. For light polarised along c, the ε₂ of the transitions between bands is already over 1 at 0.3 eV, the lowest energy that is looked at, so no onset is given. A clear window, in which it stays under 1 just above the plasmon, is looked for only where the plasmon lies under 5 eV.", "At 633 nm, depending on the polarisation, it reflects 34% along a, 35% along b and 39% along c, a contrast of 5 points.", "Between 0.5 and 5 eV, a small sphere of it in water absorbs with its most prominent peak at 1.63 eV, where its cross-section for each volume is 21 μm² per μm³ and ε is −1.3 + 7.0i for the polarisation that absorbs most. By 5 eV that cross-section has risen further, to 39. The sphere's plasmon needs ε₁ near −3.5 and a small ε₂.", "From 4.26 eV to 4.41 eV, ε₁ is negative for one polarisation and positive for another, and that is the widest of several such stretches. But to count as hyperbolic it has to be larger in size than ε₂ in both, and no such range is 0.05 eV wide. Within that stretch it comes nearest at 4.34 eV, where ε is 0.33 + 19i along a, −1.0 + 19i along b and 0.98 + 19i along c."]}, "run_times": {"this_property": ["r²SCAN single point with independent-particle optics (12 atoms, 320 k-points, 80-point k-mesh for the optics, 199 bands, k·p interpolation between the k-points): 2.2 min on 4 vCPUs (AMD EPYC)."]}}